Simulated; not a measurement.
{"formula": "InAl2As3", "space_group": "Cc", "property": "point defect", "of": {"defect": "Al on In's site"}, "method": {"name": "HSE06 supercell at one k-point, with the atoms held where r²SCAN+rVV10 left them after a search in PBEsol, and corrected for its size", "program": "VASP 6.6.1, with our DFT code for the band gap and the permittivities, and pydefect 0.10.1 for the correction", "known_error": "This sort of defect wasn't checked systematically, but donors' levels deeper than 0.1 eV were 0.3 eV from measured ones on average, and anion vacancies' 0.5 eV."}, "notes": ["Charges from +2 to −2 were calculated, in a supercell of 48 atoms whose images lie 10.8 Å apart. There, at one mean-value k-point, away from Γ, VASP relaxed 13 defect structures with PBEsol, and then, with r²SCAN+rVV10, the best at each charge that the defect held. A relaxation stops, often at its first step in the second functional, once it is predicted to gain under 4 meV more in the first or 8 meV in the second, and that gain is counted. One that runs out of steps may have up to 50 meV left. The size correction (after Kumagai and Oba) uses a static permittivity of 11.4 to 11.6 by axis.", "VASP then ran HSE06 on one of the defect's structures and on the perfect cell, with the atoms held. Those are the states that were stable in r²SCAN or might become so, and the hybrid hasn't tested any other charge. The valence-band top is the perfect cell's highest level, moved by r²SCAN's step from its k-point to the true top, and the gap of 2.0 eV is HSE06's by our DFT code.", "An electron that might trap itself beside it wasn't sought. Only the nearest neighbours are listed, so longer bonds may be left out.", "The remaining notes are on the crystal's structure and ground state.", "The gap in r²SCAN+rVV10 is typically 20 to 30% too narrow, by our tests."], "structure": {"cell": {"a": 7.094, "b": 12.304, "c": 7.09, "beta": 109.35}, "sites": [["In", "4a", 0, 0.0862, 0], ["Al", "4a", 0.0007, 0.2534, 0.5007], ["Al", "4a", 0.0006, 0.4172, 1], ["As", "4a", 0.1075, 0.4178, 0.3675], ["As", "4a", 0.1329, 0.2605, 0.8693], ["As", "4a", 0.1367, 0.0926, 0.3901]], "relaxed_in": "r²SCAN+rVV10", "starting_structure": "a calculated one from the Alexandria database"}, "values": {"host_band_gap_eV": 2.04, "stable_charges": [0], "transition_levels": []}, "ground_state": {"method": "r²SCAN+rVV10", "program": "our DFT code", "energy_above_hull_meV_per_atom": 3, "magnetic_order": "none"}, "notes_on_the_results": {"notes": ["The defect is neutral at every Fermi level, with no level found in the gap. No positive state was found to be stable in the gap. No negative state was found to be stable in the gap.", "Counting from the valence-band top, the study from r²SCAN+rVV10's energies, in the same gap, has no level in the gap.", "At a charge of 0, it has 4 As at 2.46 to 2.49 Å, where In had 4 As at 2.62 Å."]}, "run_times": {"this_property": ["Our DFT code, r²SCAN single point, 2 runs (12 atoms): 22 s (36 k-points) and 24 s (135 k-points) on 4 vCPUs.", "Our DFT code, r²SCAN single point with band energies, 3 runs (12 atoms): from 26 s (4×4×4 k-mesh, bands at 4 k-points) to 30 s (36 k-points, bands at 64 k-points) on 4 vCPUs (Intel Xeon), summing to 83 s.", "Our DFT code, HSE06 single point with band energies (12 atoms, 36 k-points, bands at 2 k-points): 85 s on 16 vCPUs (AMD EPYC).", "Our DFT code, r²SCAN DFPT Γ-point phonons, permittivity and Born charges with their ground state (12 atoms, 60 k-points, 6×6×6 k-mesh for the density and further k-points of its own for the field's response): 10 min on 4 vCPUs (Intel Xeon 6975P-C).", "pydefect, finite-size charge corrections, 12 runs: 2 s each on 4 vCPUs, summing to 24 s.", "Its runs, timed or not, include those on the perfect crystal, and the semilocal search for the defect's structures."]}}